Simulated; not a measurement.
{"formula": "SrSmAlO4", "space_group": "I4mm", "property": "effective masses", "method": {"name": "r²SCAN without spin–orbit coupling or phonons, as the bare bands' conductivity masses, averaged over each edge's carriers at 300 K", "program": "Our DFT code and BoltzTraP2 26.3.1", "known_error": "We have no test with 4f electrons in the core, and in our tests against HSE06 with spin–orbit coupling, r²SCAN's mean masses were 8% off for the electrons of 12 semiconductors and 13% off for the holes of nine, which were mostly too light."}, "notes": ["A carrier's mass is the harmonic mean over directions.", "The distance to the next band is the least at one k-point, among the states within 0.1 eV of the edge.", "Real 4f levels, which are left out, can lie within the gap, and then take the place of a band edge.", "Coordinates of k are in the reciprocal axes of the conventional cell.", "The remaining notes are on the crystal's structure and ground state.", "Sm is calculated as trivalent, with its 4f electrons held in the core, so their moment and levels are left out. Its PAW file is pslibrary's, regenerated with an added f projector that was set by agreement with VASP.", "Sm's empty 4f level may really lie below the conduction band, and narrow the gap.", "The gap in r²SCAN is usually too narrow, unless a real 4f level lies inside it."], "structure": {"cell": {"a": 3.717, "c": 12.271}, "sites": [["Sr", "2a", 0, 0, 0], ["Sm", "2a", 0, 0, 0.2838], ["Al", "2a", 0, 0, 0.6412], ["O", "2a", 0, 0, 0.4771], ["O", "2a", 0, 0, 0.805], ["O", "4b", 0, 0.5, 0.1512]], "relaxed_in": "r²SCAN", "starting_structure": "a calculated one from the Materials Project"}, "values": {"electron_mass_mₑ": 0.56, "electron_masses_by_direction_mₑ": {"in the ab plane": 0.5, "along c": 0.72}, "electron_density_of_states_mass_mₑ": 0.56, "effective_density_of_conduction_states_at_300_K_per_cm3": 1.1e+19, "conduction_bottom_at": "zone-boundary point k = (0, 0, 1)", "distance_to_the_next_conduction_band_eV": 1.6, "hole_mass_mₑ": 1.4, "hole_masses_by_direction_mₑ": {"in the ab plane": 0.95, "along c": 22}, "hole_density_of_states_mass_mₑ": 3.5, "effective_density_of_valence_states_at_300_K_per_cm3": 1.6e+20, "valence_top_at": "zone-boundary point k = (0.5, 0.5, 0.5)", "distance_to_the_next_valence_band_eV": 0.03}, "ground_state": {"method": "r²SCAN", "program": "our DFT code", "energy_above_hull_meV_per_atom": 8, "magnetic_order_without_4f_moments": "none"}, "run_times": {"this_property": ["Our DFT code, r²SCAN single point with band energies, 6 runs (7 atoms, 100 k-points): from 7 s (bands at 1 k-point) to 35 s (bands at 287 k-points) on 4 vCPUs (Intel Xeon), summing to 2.2 min.", "BoltzTraP2, band interpolation and Boltzmann transport (7 atoms, 4 bands, 586 irreducible k-points): 9 s on 4 vCPUs (Intel Xeon).", "Together these used 9.4 vCPU-minutes."]}}